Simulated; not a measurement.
{"formula": "Zr2NiPtSn2", "space_group": "Pm", "property": "Mössbauer parameters", "of": {"nucleus": "119Sn"}, "method": {"name": "r²SCAN", "program": "dft", "known_error": "In our tests its isomer shifts missed 27 measured ones by 0.12 mm/s on average, and its splittings were typically a quarter off, and too large for tin(II)."}, "notes": ["The parameters are for atoms at rest. Velocities are for the γ ray of 23.87 keV. The splitting has the sign of eQVzz, for the excited level's tabulated quadrupole moment Q of −132 mb (Stone, IAEA, INDC(NDS)-0833, 2021). A site's number counts its element's sites in the structure's order.", "The isomer shift is against CaSnO₃ or SnO₂, from the density at the nucleus by a straight line that is fitted to the measured shifts of 27 sites. How well it ranks similar crystals hasn't been tested.", "Spin–orbit coupling is left out, which can move the gradients at and beside Pt and Sn. In our tests it moved some heavy elements' by next to nothing, and Bi's in Bi₂Se₃ by over half.", "Where the asymmetry is near 1, the signs and Vzz's axis say little.", "The remaining notes are on the crystal's structure and ground state.", "In an intermetallic compound, boride, carbide or silicide of a transition metal, the gap in r²SCAN can be too wide as well as too narrow.", "With spin–orbit coupling a gap in r²SCAN is usually too narrow, so it needn't be nearer the real one than the gap without."], "caution": "The crystal's structure or ground state is in some doubt; see the notes after the results.", "values": {"sites": {"Sn1": {"isomer_shift_mm_per_s": 1.49, "quadrupole_splitting_mm_per_s": 0.07, "Vzz_1e21_V_per_m2": -0.8, "asymmetry": 0.59, "Vzz_axis": "at 16° to its shortest bond (to Ni)"}, "Sn2": {"isomer_shift_mm_per_s": 1.52, "quadrupole_splitting_mm_per_s": -0.16, "Vzz_1e21_V_per_m2": 1.87, "asymmetry": 0.64, "Vzz_axis": "towards a neighbouring Pt"}, "Sn3": {"isomer_shift_mm_per_s": 1.5, "quadrupole_splitting_mm_per_s": 0.24, "Vzz_1e21_V_per_m2": -2.78, "asymmetry": 0.42, "Vzz_axis": "at 20° to its shortest bond (to Ni)"}, "Sn4": {"isomer_shift_mm_per_s": 1.5, "quadrupole_splitting_mm_per_s": 0.12, "Vzz_1e21_V_per_m2": -1.24, "asymmetry": 0.94, "Vzz_axis": "at 14° to its shortest bond (to Ni)"}, "Sn5": {"isomer_shift_mm_per_s": 1.51, "quadrupole_splitting_mm_per_s": 0.22, "Vzz_1e21_V_per_m2": -2.36, "asymmetry": 0.82, "Vzz_axis": "towards a neighbouring Ni"}, "Sn6": {"isomer_shift_mm_per_s": 1.5, "quadrupole_splitting_mm_per_s": 0.12, "Vzz_1e21_V_per_m2": -1.41, "asymmetry": 0.51, "Vzz_axis": "along b"}, "Sn7": {"isomer_shift_mm_per_s": 1.48, "quadrupole_splitting_mm_per_s": -0.07, "Vzz_1e21_V_per_m2": 0.83, "asymmetry": 0.06, "Vzz_axis": "at 88° to its shortest bond (to Pt)"}, "Sn8": {"isomer_shift_mm_per_s": 1.52, "quadrupole_splitting_mm_per_s": -0.22, "Vzz_1e21_V_per_m2": 2.67, "asymmetry": 0.31, "Vzz_axis": "towards a neighbouring Pt"}}, "mean_isomer_shift_mm_per_s": 1.5}, "structure": {"cell": {"a": 7.669, "b": 4.42, "c": 14.658, "beta": 99.88}, "sites": [["Zr", "1a", 0, 0, 0], ["Zr", "1a", 0.2429, 0, 0.7506], ["Zr", "1a", 0.492, 0, 0.5022], ["Zr", "1a", 0.7466, 0, 0.2437], ["Zr", "1b", 0.0049, 0.5, 0.5034], ["Zr", "1b", 0.2458, 0.5, 0.2438], ["Zr", "1b", 0.5006, 0.5, 0.0035], ["Zr", "1b", 0.7575, 0.5, 0.755], ["Ni", "1a", 0.1857, 0, 0.5648], ["Ni", "1a", 0.687, 0, 0.0615], ["Ni", "1a", 0.939, 0, 0.8153], ["Ni", "1b", 0.1859, 0.5, 0.061], ["Pt", "1a", 0.4339, 0, 0.3102], ["Pt", "1b", 0.437, 0.5, 0.8147], ["Pt", "1b", 0.6868, 0.5, 0.5653], ["Pt", "1b", 0.9359, 0.5, 0.3106], ["Sn", "1a", 0.1235, 0, 0.3798], ["Sn", "1a", 0.3708, 0, 0.1183], ["Sn", "1a", 0.6337, 0, 0.8793], ["Sn", "1a", 0.8821, 0, 0.6299], ["Sn", "1b", 0.1192, 0.5, 0.8786], ["Sn", "1b", 0.3659, 0.5, 0.6251], ["Sn", "1b", 0.6239, 0.5, 0.3754], ["Sn", "1b", 0.8729, 0.5, 0.1182]], "relaxed_in": "r²SCAN", "starting_structure": "a calculated one from the Open Quantum Materials Database"}, "ground_state": {"method": "r²SCAN", "program": "dft", "energy_above_hull_meV_per_atom": 16, "magnetic_order": "none"}, "notes_on_the_results": {"notes": ["By Löwdin's projections, Sn3's valence shell holds 1.39 s and 3.20 p electrons, of which the p orbital along the axis of Vzz holds 1.09 electrons, and the two across it 1.06 each on average; Sn5's valence shell holds 1.38 s and 3.24 p electrons, of which the p orbital along the axis of Vzz holds 1.09 electrons, and the two across it 1.07 each on average; Sn8's valence shell holds 1.38 s and 3.25 p electrons, of which the p orbital along the axis of Vzz holds 1.06 electrons, and the two across it 1.09 each on average. These counts move charge from anions to cations, so they compare only between sites with like neighbours, and to about 0.03 electron. In our tests an imbalance of under 0.2 electron followed the gradient poorly. In a few test crystals an s electron was worth about +3.6 mm/s of shift, and a p electron −0.4.", "The remaining notes are on the crystal's structure and ground state.", "The ground state's band edges weren't searched for again with spin–orbit coupling, so its gap with that may be too wide."]}, "run_times": {"this_property": ["r²SCAN single point with electric field gradients (24 atoms, 84 k-points): 48 s on 16 vCPUs (AMD EPYC).", "r²SCAN single point (24 atoms, 84 k-points): 57 s on 16 vCPUs (AMD EPYC).", "Together these used 28 vCPU-minutes."]}}